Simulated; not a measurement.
{"property": "hyperfine couplings of a paramagnetic defect, as ESR and ENDOR would see them", "host": "wurtzite AlN", "formula": "AlN", "defect": "C on a site of N next to an interstitial H", "symbol": "C_N–H_i", "charge": -1, "spin_S": "1/2", "method": "Every coupling is calculated by DFT, and not measured, in the plane-wave PAW program VASP 6.6.1 (a patched build), with the tensors as in Szász, Hornos, Marsman and Gali (Phys. Rev. B 88, 075202). Each is under its method's name: the screened hybrid HSE06; DD-PBE0, an unscreened hybrid with a share of 1/ε∞ = 0.236 of exact exchange (with ε∞ from r²SCAN in our DFT code); the meta-GGA r²SCAN; or the GGA PBEsol. With less exact exchange a trapped carrier tends to spread further. The cell has 160 sites, on r²SCAN's lattice from our DFT code, with the Γ point alone, a cutoff of 400 eV and the PAW files Al_GW, C, H and N. The starting structure and the spin came from an earlier search over sites, shapes and spins, in r²SCAN and HSE06 in our DFT code. HSE06 relaxed it at that spin, aiming at forces under 0.05 eV/Å. Each method was then made self-consistent at that one structure and spin, from HSE06's orbitals. To show the one k-point's error, which is probably smaller in the hybrids, PBEsol was also run on a 2×2×2 Monkhorst–Pack mesh. The contact term includes VASP's perturbative term for the core's polarisation at C and N, which VASP finds with a GGA's potential in every method. It leaves out the frozen core's polarisation at Al. The calculation is scalar-relativistic, with no spin–orbit coupling, and so has no g shift and no orbital term. It has no vibrations either. Nuclear spins, moments and abundances are from EasySpin's table, after Stone (IAEA INDC(NDS)-0658 and 0650).", "lab_check": "For nuclei other than transition-metal guests' own, the method passed its check against 73 measured couplings of 45 centres: HSE06's median error in a coupling's size was 7%, with 65 within 30%. DD-PBE0's was 7%, r²SCAN's 10% and PBEsol's 19%. HSE06's median error in 16 measured quadrupole couplings' sizes was 8%, and 58 of 71 centres had the point group of their source's model. Signs weren't checked, and many of the measured values were read from abstracts or from others' tables. Another 8 measured centres have no finished calculation.", "known_error": "In tests in HSE06 on a few centres, the largest coupling of the atom with the most spin changed by up to 7% in a cell twice as large (5 centres, in SiC, AlN, Si₃N₄ and HfO₂), by up to 3% with a higher cutoff and finer grids (9 centres), and by under 1% when relaxed further (10). In the first two of those tests, weaker couplings changed by up to 11% and 6%. All of those were at the Γ point. For five more centres in smaller cells of InGaZnO₄, In₂O₃ and ZnO, three of them at a mean-value point, the higher cutoff and finer grids changed none by over 4%. In narrower gaps the spin reaches further, and the errors are larger: for Se⁺ in Si, in PBEsol, 512 sites on a mesh changed the nearest Si's coupling by about 20%, and a weaker one by over a factor of two. Each PAW file was tested on a few small radicals or free ions, against all-electron X2C in PySCF in the same functional, with the coupling's operator by our own code. Each isotope below has VASP's error in a for the worst test with s-like spin, and for the worst with pure p or d spin, whose a comes from polarisation alone, where there was such a test. Those errors are percentages of the all-electron HSE06 value, and a positive one lies on the side away from zero. With p or d spin, much of r²SCAN's and PBEsol's difference from HSE06 in a is this error in the core's treatment, so b and the atoms' spins compare the functionals more fairly. The field gradients weren't tested in that way. Quadrupole couplings of B, Zn, Ga, Ge and In may be somewhat off. Searching 61 defects again, with three times the random moves, found a lower state at 7 of their 183 stable charges (4%).", "definitions": "Couplings are for H = S·A·I, with the state's whole spin S, and include the sign of the isotope's magnetic moment. The isotropic part a is the contact term. The axial part b is half of the dipolar principal value of largest size, so an axial tensor has a + 2b along its axis and a − b across it. At g = 2, 28.0 MHz splits a line by 1 mT. Vzz is the electric field gradient's principal value of largest size, and η is |Vxx − Vyy|/|Vzz|. In the methods other than HSE06, b and Vzz are from the principal values whose axes lie nearest to HSE06's. An atom's spin is the net spin, in electrons, of all the space that is nearer to it than to any other atom, so a vacancy's is shared among its neighbours. The parts by angular momentum are those within its PAW sphere, which misses much of a diffuse orbital and can take in some of a neighbour's. Places are in Å from the defect's middle. They and the axes are in the Cartesian frame of the primitive cell below. A small v is a vacancy.", "notes": ["In the search this charge was never the lowest, at any Fermi level in the gap, so it would be seen only out of equilibrium, as after light or irradiation.", "The quadrupole coupling of Al may be somewhat too small, through its PAW file."], "structure_in_HSE06": {"in_words": "One H lies between the sites, with 1 C at 1.76 Å and 3 Al at 1.80 to 2.10 Å. One C lies on a 4-fold site of N, with 1 H at 1.76 Å and 4 Al at 1.91 to 1.96 Å. Those two atoms are 1.76 Å apart.", "atoms_as_element_x_y_z_spin": ["H 0.00 -0.74 -0.48 0.39", "C 0.00 0.74 0.48 0.24", "Al 0.00 0.76 -1.48 0.02", "Al 1.59 -0.14 1.08 0.01", "Al -1.59 -0.14 1.08 0.01", "Al 0.00 2.58 1.04 0.07", "Al 1.51 -1.86 -1.42 0.02", "Al -1.51 -1.86 -1.42 0.02", "N -1.60 -1.95 0.49 0.02", "N 1.60 -1.95 0.49 0.02", "N -1.60 -0.10 -2.11 0.03", "N 1.60 -0.10 -2.11 0.03", "Al 0.00 -2.80 1.05 0.00", "N 0.00 -2.83 -2.06 0.03"]}, "spin_on_all_atoms_by_element": {"HSE06": {"Al": 0.18, "C": 0.24, "H": 0.39, "N": 0.18}, "DD-PBE0": {"Al": 0.18, "C": 0.24, "H": 0.39, "N": 0.18}, "r²SCAN": {"Al": 0.17, "C": 0.24, "H": 0.39, "N": 0.19}, "PBEsol": {"Al": 0.2, "C": 0.22, "H": 0.37, "N": 0.2}, "PBEsol on the mesh": {"Al": 0.2, "C": 0.22, "H": 0.37, "N": 0.21}}, "isotopes": {"¹H": {"I": "1/2", "γ/2π_MHz/T": 42.577, "natural_abundance_percent": 99.9885, "tests_on_radicals": {"with s-like spin": {"all_electron_a_in_HSE06_MHz": 1440, "VASP's_error_percent": {"HSE06": 0, "r²SCAN": 1, "PBEsol": 0}}}}, "¹³C": {"I": "1/2", "γ/2π_MHz/T": 10.708, "natural_abundance_percent": 1.07, "tests_on_radicals": {"with s-like spin": {"all_electron_a_in_HSE06_MHz": 288, "VASP's_error_percent": {"HSE06": 1, "r²SCAN": 9, "PBEsol": 5}}, "with pure p spin": {"all_electron_a_in_HSE06_MHz": 83.2, "VASP's_error_percent": {"HSE06": 5, "r²SCAN": 40, "PBEsol": 19}}, "VASP's_error_in_b_in_HSE06_percent": 3}}, "²⁷Al": {"I": "5/2", "γ/2π_MHz/T": 11.103, "Q_barn": 0.1466, "natural_abundance_percent": 100.0, "tests_on_radicals": {"with s-like spin": {"all_electron_a_in_HSE06_MHz": 640, "VASP's_error_percent": {"HSE06": -1, "r²SCAN": -5, "PBEsol": 0}}, "with pure p spin": {"all_electron_a_in_HSE06_MHz": -118, "VASP's_error_percent": {"HSE06": 4, "r²SCAN": 11, "PBEsol": -4}}, "VASP's_error_in_b_in_HSE06_percent": 0}}, "¹⁴N": {"I": "1", "γ/2π_MHz/T": 3.078, "Q_barn": 0.02044, "natural_abundance_percent": 99.632, "tests_on_radicals": {"with s-like spin": {"all_electron_a_in_HSE06_MHz": 127, "VASP's_error_percent": {"HSE06": 2, "r²SCAN": 13, "PBEsol": 5}}, "with pure p spin": {"all_electron_a_in_HSE06_MHz": 26.2, "VASP's_error_percent": {"HSE06": 6, "r²SCAN": 67, "PBEsol": 22}}, "VASP's_error_in_b_in_HSE06_percent": 3}}}, "about_the_shells": "No symmetry was imposed on the runs. The approximate point group has those of the crystal's operations that keep the nearby atoms within 0.07 Å (0.2 Å in a flexible network, if its bonds match), and the main spins and their couplings within 15%, in HSE06 or on a mesh if one was run. Spins and tensors are averaged over it, since the supercell and its k-point often have less symmetry than the defect. Where they split like nuclei by more than that, the group found is too low. A shell is the nuclei of one element that lie about as far from the defect's middle and whose principal values match within about 5% of the largest, by symmetry or by chance. Its values are their mean, and its place, neighbours and axis are those of one of them. Only the defect's own atoms, those with the most spin and the most strongly coupled are given, and none that lies nearly as close to the defect's image in the next cell. The values are for one frozen structure, whose spin can be gathered on fewer atoms than ESR finds. A real centre that hops or tunnels between like distortions shows their average, and one on another of the host's sites may differ.", "approximate_point_group": "Cs", "shells": [{"nucleus": "¹H", "count": 1, "role": "the defect's own and the one with the most spin in HSE06", "place_Å": "0.00 -0.74 -0.48", "neighbours": "1 C at 1.76 Å and 1 Al at 1.80 Å", "spin_on_each_atom": {"HSE06": 0.395, "DD-PBE0": 0.393, "r²SCAN": 0.389, "PBEsol": 0.369, "PBEsol on the mesh": 0.372}, "spin_in_its_sphere_in_HSE06": {"s": 0.181, "p": 0.005}, "isotropic_a_MHz": {"HSE06": 698, "DD-PBE0": 697, "r²SCAN": 721, "PBEsol": 627, "PBEsol on the mesh": 635}, "axial_b_MHz": {"HSE06": 6.12, "DD-PBE0": 6.09, "r²SCAN": 6.5, "PBEsol": 5.55, "PBEsol on the mesh": 5.48}, "principal_values_in_HSE06_MHz": [711, 692, 692], "axis_of_b_in_HSE06": "0.00 0.60 0.80"}, {"nucleus": "¹³C", "count": 1, "role": "the defect's own", "place_Å": "0.00 0.74 0.48", "from_the_nearest_atom_with_the_most_spin_Å": 1.76, "neighbours": "1 H at 1.76 Å and 4 Al at 1.91 to 1.96 Å", "spin_on_each_atom": {"HSE06": 0.243, "DD-PBE0": 0.243, "r²SCAN": 0.245, "PBEsol": 0.222, "PBEsol on the mesh": 0.22}, "spin_in_its_sphere_in_HSE06": {"s": 0.019, "p": 0.13}, "isotropic_a_MHz": {"HSE06": 108, "DD-PBE0": 108, "r²SCAN": 123, "PBEsol": 94.2, "PBEsol on the mesh": 92.1}, "core's_part_of_a_in_HSE06_MHz": -24.4, "axial_b_MHz": {"HSE06": 22.9, "DD-PBE0": 22.8, "r²SCAN": 23.7, "PBEsol": 20.6, "PBEsol on the mesh": 20.5}, "principal_values_in_HSE06_MHz": [154, 85.4, 84.8], "axis_of_b_in_HSE06": "0.00 0.78 0.62"}, {"nucleus": "²⁷Al", "count": 1, "place_Å": "0.00 2.58 1.04", "from_the_nearest_atom_with_the_most_spin_Å": 3.64, "neighbours": "3 N at 1.90 to 1.92 Å and 1 C at 1.92 Å", "spin_on_each_atom": {"HSE06": 0.066, "DD-PBE0": 0.066, "r²SCAN": 0.067, "PBEsol": 0.062, "PBEsol on the mesh": 0.062}, "spin_in_its_sphere_in_HSE06": {"s": 0.019, "p": 0.028, "d": 0.006}, "isotropic_a_MHz": {"HSE06": 171, "DD-PBE0": 172, "r²SCAN": 174, "PBEsol": 164, "PBEsol on the mesh": 160}, "axial_b_MHz": {"HSE06": 12.1, "DD-PBE0": 12.1, "r²SCAN": 12.1, "PBEsol": 11.0, "PBEsol on the mesh": 11.1}, "principal_values_in_HSE06_MHz": [195, 159, 158], "axis_of_b_in_HSE06": "0.00 0.99 0.15", "quadrupole_coupling_eQVzz/h_MHz": {"HSE06": -5.36, "DD-PBE0": -5.37, "r²SCAN": -5.27, "PBEsol": -5.06, "PBEsol on the mesh": -5.25}, "η_in_HSE06": 0.57}, {"nucleus": "²⁷Al", "count": 2, "place_Å": "1.59 -0.14 1.08", "from_the_nearest_atom_with_the_most_spin_Å": 2.31, "neighbours": "3 N at 1.90 to 1.91 Å and 1 C at 1.91 Å", "spin_on_each_atom": {"HSE06": 0.009, "DD-PBE0": 0.009, "r²SCAN": 0.009, "PBEsol": 0.011, "PBEsol on the mesh": 0.011}, "spin_in_its_sphere_in_HSE06": {"s": 0.002, "p": 0.003, "d": 0.001}, "isotropic_a_MHz": {"HSE06": 21.8, "DD-PBE0": 21.9, "r²SCAN": 20.9, "PBEsol": 22.2, "PBEsol on the mesh": 22.4}, "axial_b_MHz": {"HSE06": 2.54, "DD-PBE0": 2.54, "r²SCAN": 2.57, "PBEsol": 2.42, "PBEsol on the mesh": 2.45}, "principal_values_in_HSE06_MHz": [26.8, 19.4, 19.1], "axis_of_b_in_HSE06": "0.79 0.16 0.59", "quadrupole_coupling_eQVzz/h_MHz": {"HSE06": -8.06, "DD-PBE0": -8.06, "r²SCAN": -7.93, "PBEsol": -7.76, "PBEsol on the mesh": -7.65}, "η_in_HSE06": 0.2}, {"nucleus": "²⁷Al", "count": 1, "place_Å": "0.00 0.76 -1.48", "from_the_nearest_atom_with_the_most_spin_Å": 1.8, "neighbours": "1 H at 1.80 Å, 3 N at 1.92 Å and 1 C at 1.96 Å", "spin_on_each_atom": {"HSE06": 0.021, "DD-PBE0": 0.021, "r²SCAN": 0.019, "PBEsol": 0.023, "PBEsol on the mesh": 0.024}, "spin_in_its_sphere_in_HSE06": {"s": 0.001, "p": 0.003, "d": 0.012}, "isotropic_a_MHz": {"HSE06": 12.0, "DD-PBE0": 12.5, "r²SCAN": 13.2, "PBEsol": 19.5, "PBEsol on the mesh": 23.5}, "axial_b_MHz": {"HSE06": 3.05, "DD-PBE0": 3.05, "r²SCAN": 2.88, "PBEsol": 2.64, "PBEsol on the mesh": 2.6}, "principal_values_in_HSE06_MHz": [18.1, 9.17, 8.68], "axis_of_b_in_HSE06": "0.00 0.76 0.65", "quadrupole_coupling_eQVzz/h_MHz": {"HSE06": -3.34, "DD-PBE0": -3.35, "r²SCAN": -3.24, "PBEsol": -3.04, "PBEsol on the mesh": -3.09}, "η_in_HSE06": 0.31}, {"nucleus": "²⁷Al", "count": 2, "place_Å": "3.13 -2.83 1.05", "from_the_nearest_atom_with_the_most_spin_Å": 4.06, "neighbours": "4 N at 1.85 to 1.90 Å", "spin_on_each_atom": {"HSE06": 0.005, "DD-PBE0": 0.005, "r²SCAN": 0.005, "PBEsol": 0.006, "PBEsol on the mesh": 0.005}, "spin_in_its_sphere_in_HSE06": {"s": 0.002, "p": 0.002, "d": 0.001}, "isotropic_a_MHz": {"PBEsol": 18.6, "PBEsol on the mesh": 14.4}, "axial_b_MHz": {"HSE06": 1.09, "DD-PBE0": 1.1, "r²SCAN": 1.14, "PBEsol": 1.12, "PBEsol on the mesh": 1.18}, "principal_values_in_HSE06_MHz": [17.2, 13.9, 13.9], "axis_of_b_in_HSE06": "0.80 -0.58 0.14", "quadrupole_coupling_eQVzz/h_MHz": {"HSE06": -2.97, "DD-PBE0": -2.97, "r²SCAN": -2.91, "PBEsol": -2.83, "PBEsol on the mesh": -2.79}, "η_in_HSE06": 0.85}, {"nucleus": "²⁷Al", "count": 2, "place_Å": "-1.51 -1.86 -1.42", "from_the_nearest_atom_with_the_most_spin_Å": 2.1, "neighbours": "4 N at 1.90 to 1.93 Å and 1 H at 2.10 Å", "spin_on_each_atom": {"HSE06": 0.017, "DD-PBE0": 0.017, "r²SCAN": 0.015, "PBEsol": 0.02, "PBEsol on the mesh": 0.02}, "spin_in_its_sphere_in_HSE06": {"s": -0.001, "p": 0.004, "d": 0.008}, "isotropic_a_MHz": {"HSE06": -12.1, "DD-PBE0": -11.6, "r²SCAN": -11.8, "PBEsol": -3.03, "PBEsol on the mesh": -2.92}, "axial_b_MHz": {"HSE06": 3.38, "DD-PBE0": 3.39, "r²SCAN": 3.25, "PBEsol": 3.55, "PBEsol on the mesh": 3.54}, "principal_values_in_HSE06_MHz": [-15.5, -15.4, -5.31], "axis_of_b_in_HSE06": "0.77 0.50 0.38", "quadrupole_coupling_eQVzz/h_MHz": {"HSE06": 2.62, "DD-PBE0": 2.61, "r²SCAN": 2.55, "PBEsol": 2.28, "PBEsol on the mesh": 2.25}, "η_in_HSE06": 0.83}, {"nucleus": "¹⁴N", "count": 1, "place_Å": "0.00 -2.83 -2.06", "from_the_nearest_atom_with_the_most_spin_Å": 2.62, "neighbours": "4 Al at 1.87 to 1.90 Å", "spin_on_each_atom": {"HSE06": 0.031, "DD-PBE0": 0.031, "r²SCAN": 0.032, "PBEsol": 0.033, "PBEsol on the mesh": 0.033}, "spin_in_its_sphere_in_HSE06": {"s": 0.003, "p": 0.019}, "isotropic_a_MHz": {"HSE06": 8.16, "DD-PBE0": 8.14, "r²SCAN": 9.54, "PBEsol": 7.87, "PBEsol on the mesh": 7.21}, "core's_part_of_a_in_HSE06_MHz": -1.3, "axial_b_MHz": {"HSE06": 1.61, "DD-PBE0": 1.61, "r²SCAN": 1.7, "PBEsol": 1.56, "PBEsol on the mesh": 1.6}, "principal_values_in_HSE06_MHz": [11.4, 6.57, 6.53], "axis_of_b_in_HSE06": "0.00 0.81 0.59", "quadrupole_coupling_eQVzz/h_MHz": {"HSE06": 0.1, "DD-PBE0": 0.1, "r²SCAN": 0.1, "PBEsol": 0.1, "PBEsol on the mesh": 0.09}, "η_in_HSE06": 0.47}], "agreement_between_methods": {"about": "Each is against HSE06. The overlap is 1 − Σ|s − s′|/Σ(|s| + |s′|) over all atoms, and is 1 where their spins are the same. The counts and the mean are over the shells above that have a principal value of 5 MHz or more in HSE06, and the mean is of the changes' sizes, in the principal value whose axis lies nearest to that of HSE06's largest. DD-PBE0 has nearly HSE06's share of exact exchange in this host, so their agreement is little test.", "DD-PBE0": {"overlap_of_the_atoms'_spins": 1.0, "shells_with_the_same_sign_of_a": "8 of 8", "same_strongest_shell": true, "mean_change_in_the_largest_principal_value_percent": 1}, "r²SCAN": {"overlap_of_the_atoms'_spins": 0.98, "shells_with_the_same_sign_of_a": "8 of 8", "same_strongest_shell": true, "mean_change_in_the_largest_principal_value_percent": 6}, "PBEsol": {"overlap_of_the_atoms'_spins": 0.95, "shells_with_the_same_sign_of_a": "8 of 8", "same_strongest_shell": true, "mean_change_in_the_largest_principal_value_percent": 18}}, "host_crystal": {"space_group": "P6_3mc", "primitive_cell_Å": ["3.1071 0.0000 0.0000", "-1.5536 2.6908 0.0000", "0.0000 0.0000 4.9789"], "supercell_matrix": [[-4, 0, 0], [1, -2, 2], [2, 5, 0]], "nearest_image_Å": 12.4}, "run_times": ["a rough start in PBEsol or PBEsol+U, an HSE06 relaxation, and the couplings in HSE06 and then in the three other methods, and in PBEsol on a mesh, in VASP (161 atoms): 2,719 s on 16 vCPUs (Intel Xeon)."]}